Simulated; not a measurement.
{"formula": "Tl2SeO4", "space_group": "Pnma", "property": "a first look at the mean thermal expansion and, from orthorhombic up, each axis's", "method": {"name": "quasi-harmonic phonons in a learned potential, starting from the crystal as relaxed in r²SCAN", "program": "the learned potential PET-MAD", "settings": {"potential": "PET-MAD"}, "run_in": "PET-MAD", "in_general": "The potential, not DFT, relaxes the crystal, whose phonons are calculated with it pulled and pushed. Grüneisen's relation gives the expansion, at the volume of 0 K. A potential's phonons can change erratically with strain. Which axis expands most is often wrong. The potential gives the forces and stresses. Our own scripts relax the crystal and take its compliance and force constants by finite differences, phonopy interpolates those, and the scripts sum over the modes."}, "caution": "Some of these results are doubtful; see the notes after them.", "values": {"mean_linear_thermal_expansion_at_300_K_by_a_learned_potential_in_10⁻⁶/K": null, "mean_linear_thermal_expansion_from_300_to_1000_K_by_a_learned_potential_in_10⁻⁶/K": null, "mean_Grüneisen_parameter_at_300_K_by_a_learned_potential": null, "thermal_pressure_coefficient_at_300_K_by_a_learned_potential_in_MPa/K": null, "Reuss_bulk_modulus_at_300_K_by_a_learned_potential_in_GPa": null, "heat_capacity_at_constant_pressure_at_300_K_by_a_learned_potential_in_J/(K·mol_of_atoms)": null, "thermal_expansion_along_a_at_300_K_by_a_learned_potential_in_10⁻⁶/K": null, "thermal_expansion_along_b_at_300_K_by_a_learned_potential_in_10⁻⁶/K": null, "thermal_expansion_along_c_at_300_K_by_a_learned_potential_in_10⁻⁶/K": null}, "structure": {"cell": {"a": 8.008, "b": 5.874, "c": 11.257}, "sites": [["Tl", "4c", 0.0153, 0.25, 0.2226], ["Tl", "4c", 0.3252, 0.25, 0.9186], ["Se", "4c", 0.2933, 0.25, 0.5712], ["O", "4c", 0.2537, 0.25, 0.4265], ["O", "4c", 0.4953, 0.25, 0.5982], ["O", "8d", 0.2077, 0.0176, 0.6277]], "relaxed_in": "r²SCAN", "starting_structure": "a measured one from the Crystallography Open Database"}, "notes_on_the_results": {"notes": ["Thermal expansion, quasi-harmonic to first order, in the learned potential PET-MAD, which learned r²SCAN. The potential itself relaxed the crystal, to 18.68 Å³ per atom, and every value here is for that structure, which DFT didn't relax. The expansion isn't settled, since some modes change so steeply with strain that the approximation fails by 300 K, as it does near a soft mode or in a very anharmonic crystal. Taken at face value it gives a mean linear coefficient of 995 × 10⁻⁶/K. The numbers that follow may be far off, and aren't counted as results. The phonons are on a dense mesh, with the crystal pulled and pushed a little. The axes are those of its cell in Pnma, with a = 7.96, b = 5.87 and c = 11.19 Å. The values along them are very unsure: the length of our pulls alone can part two equivalent directions by 10 × 10⁻⁶/K, as it did when hcp Zr was treated as orthorhombic. It leaves out electrons, spins, defects, melting and other changes of phase, and any anharmonicity beyond the modes' shift with strain.", "At 300 K the mean linear coefficient is 995 × 10⁻⁶/K: 757 along a, 769 along b and 1460 along c. The mean coefficient is 989 at 100 K and 994 at 200 K. By 400 K its length along an axis has changed by over 1.7%, beyond which this first-order theory isn't trusted. At face value, and if the crystal stays solid, it gives an average of 997 from 300 to 1000 K, which isn't counted as a result. The modes and the stiffness are kept as at 0 K, so a real crystal's coefficient usually rises further when hot.", "At 300 K the coefficient is the mean Grüneisen parameter, 44.44, times the heat capacity, 1.77 J/(K cm³), over three times the bulk modulus, 26.4 GPa by Reuss's bound, all at the volume that zero-point motion gives at 0 K. The first two multiply to the thermal pressure coefficient, by which the pressure rises at fixed volume: 78.86 MPa/K.", "The lowest third of the modes, at 31 cm⁻¹ on average and with 75% of their kinetic energy on Tl, have a Grüneisen parameter of 105.02, and add 960 × 10⁻⁶/K to the mean coefficient. For the middle third (146 cm⁻¹, 74% on O) those are 4.00 and 34.6, and for the highest (635 cm⁻¹, 81% on O) 0.20 and 0.9.", "If the cell were held, the thermal pressure would grow by 76.77 along a, 92.49 along b and 77.94 along c, in MPa/K. The compliances that turn that into strain, at the volume of 0 K, are S₁₁ = 29.8, S₂₂ = 35.2, S₃₃ = 67.8, S₁₂ = −3.46, S₁₃ = −15.5 and S₂₃ = −28.4 per TPa.", "Zero-point motion changes the static crystal's volume by +1.77%, and warming to 300 K by a further +141.53%. The bulk modulus, 27.5 GPa in the static crystal, changes far more steeply with that than a crystal's usually does. So it isn't given when warm, and the coefficients, which are divided by it, are less sure. The heat capacity at 300 K is 20.3 J/(K·mol of atoms) at constant volume, and 829.7 at constant pressure."]}, "run_times": {"this_calculation": ["The learned potential PET-MAD, relaxation (28 atoms): 26 s on 4 vCPUs (AMD EPYC).", "The learned potential PET-MAD, relaxation, and quasi-harmonic phonons in supercells (28-atom unit cell): 16 min on 4 vCPUs (AMD EPYC).", "Together these used 68 vCPU-minutes."]}}